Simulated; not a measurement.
{"formula": "ZnTe", "space_group": "F-43m", "property": "refractive index and optical absorption", "method": {"name": "r²SCAN+rVV10 by independent particles, moved to HSE06's gap, without excitons, local fields, phonons or spin–orbit coupling", "program": "dft", "known_error": "In our tests on 54 crystals with direct gaps over 1.2 eV, it missed the refractive index measured below the gap by 3% on average, while Abbe numbers were about a quarter too high, and absorption near the edge was often only half the measured."}, "notes": ["The onsets share the error of HSE06's gap. In our tests on 150 semiconductors to which it gave 1 to 4 eV, HSE06 missed the measured gap by 0.3 eV on average, and was up to about 1 eV too narrow in ionic ones.", "The remaining notes are on the crystal's structure and ground state.", "The gap in r²SCAN+rVV10 is typically 20 to 30% too narrow, by our tests.", "With spin–orbit coupling a gap in r²SCAN+rVV10 is usually too narrow, so it needn't be nearer the real one than the gap without."], "caution": "Some of these results are doubtful; see the notes after them.", "values": {"refractive_index_at_long_wavelengths": 2.73, "electronic_permittivity": 7.44, "refractive_index_at_589_nm": 3.0, "abbe_number": null, "onset_of_direct_absorption_at_1_per_μm_eV": 2.36, "onset_above_band_gap_eV": 0.03, "onset_of_direct_absorption_at_10_per_μm_eV": 3.35, "direct_absorption_at_589_nm_per_μm": 0, "efficiency_of_an_ideal_solar_cell_0.5_μm_thick_by_direct_absorption_percent": 14.7}, "measured": ["The measured electronic permittivity is 7.28, at 300 K, from the refractive index (quoted by Li, Journal of Physical and Chemical Reference Data, 1984).", "The measured refractive index is 2.719, for light of 2,000 nm, at 293 K, by a fit to measured indices (assessed by Li, Journal of Physical and Chemical Reference Data, 1984).", "An index that is measured with visible or near-infrared light lies above its long-wavelength limit, and the more so the nearer the light is to the gap.", "Measured: electronic permittivity 7.4.", "Measured: electronic permittivity 7.28 (300 K).", "Measured: electronic permittivity 7.3 (cubic, 300 K).", "Measured: refractive index 2.99 (cubic, at 633 nm).", "Measured: refractive index 3.1 (single crystal, at 590 nm).", "Measured: refractive index 2.72 (zincblende, at 2870 nm)."], "structure": {"cell": {"a": 6.082}, "sites": [["Zn", "4a", 0, 0, 0], ["Te", "4c", 0.25, 0.25, 0.25]], "relaxed_in": "r²SCAN+rVV10", "starting_structure": "a measured one from the Crystallography Open Database"}, "ground_state": {"method": "r²SCAN+rVV10", "program": "dft", "energy_above_hull_meV_per_atom": 0, "magnetic_order": "none"}, "notes_on_the_results": {"notes": ["Every transition is moved up by 0.49 eV, which makes the least direct gap 2.32 eV, as in HSE06. That is also its band gap.", "The transition across r²SCAN+rVV10's least direct gap, at Γ, is allowed: its Kane energy 2|p|²/m is 15 eV, as a mean over polarisations. That is summed over the 3 transitions within about 0.03 eV of the lowest.", "Up to 9 eV, the mean ε₂, smoothed, has peaks of 9.7 at 3.8 eV, 25 at 5.3 eV and 10 at 6.7 eV.", "The index rises by 0.2614 from 656 to 486 nm, for an Abbe number of 7.7, which doesn't count, since the crystal absorbs at or near those wavelengths.", "Sunlight (AM1.5G) offers 8.6 mA/cm² above the band gap of 2.32 eV, of which a film 500 nm thick on a mirror, with no reflection at its front, absorbs 7.9. With only the radiative loss of a perfect absorber with that gap, a film's efficiency would be 14.7%.", "Spin–orbit coupling, which is left out, narrows the least direct gap by 0.31 eV, and may move the onsets by as much. The absorption at 589 nm could then be much stronger. A solar cell's efficiency could be far from this one."]}, "run_times": {"this_property": ["HSE06 single point with band energies (2 atoms, 6×6×6 k-mesh, bands at 3 k-points): 22 s on 16 vCPUs (Intel Xeon).", "r²SCAN+rVV10 single point with independent-particle optics, 2 runs (2 atoms, 7×7×7 k-mesh): 6 s (11 empty bands) and 9 s (1 k-point for the optics, 5 empty bands) on 4 vCPUs (Intel Xeon).", "Together these used 6.9 vCPU-minutes."]}}